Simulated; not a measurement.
{"material": "AlN with Mg on 16.7% of the cation sites and Si on 16.7% of the cation sites, as a (0001) film at +2% biaxial strain", "series": ["AlN with 8 Mg on cation sites and 8 X on cation sites, in a cell of 48 formula units, as a film at +2% strain: the element X changes", "AlN with n Mg on cation sites and n Si on cation sites, in a cell of 48 formula units, as a film at +2% strain: the number n changes", "AlN with 8 Mg on cation sites and 8 Si on cation sites, in a cell of 48 formula units, as a film: the strain changes", "AlN with 8 X on cation sites and 8 Si on cation sites, in a cell of 48 formula units, as a film at +2% strain: the element X changes"], "method": "Plane-wave PAW DFT in our DFT code, with static nuclei, in a neutral periodic cell of 48 formula units, Al32Mg8Si8N48. Structures were searched with the learned potential PET-MAD, which also proposed the steps, and relaxed on r²SCAN+rVV10's forces at the k-point (¼, ¼, ¼). Values in r²SCAN, PBEsol and LDA are each relaxed again in that functional, on its own lattice, and HSE06's are single points on the r²SCAN+rVV10 structures. Energies, gaps and charges are taken on four k-points that include Γ, after a search for lower electronic states, which also tries spin in the main method, and in the others if the gap is narrow. A gap is between the last filled and the first empty level there, a defect's included. The smooth cutoff is centred at 570 eV, or 510 eV in HSE06. The film is a bulk cell with no surfaces, whose plane is held at this strain from the same composition's stress-free wurtzite phase (positive is tensile). Its height is free. The cations are in one fixed quasi-random arrangement. Coordinations are Hoppe's effective ones, with their weighted bond lengths. The layered structure is the wurtzite's own cell, relaxed with each column's mean buckling held at zero, so it needn't be a minimum. Two cells' levels are lined up by the mean electrostatic potential at their N atoms. There is no vibrational, surface or interface energy.", "known_errors": ["The checks against measurements give mean differences, for r²SCAN+rVV10 unless another method is named. Our marks were set beforehand. A value's is in brackets, and changes between compositions or stresses have to be within 50% of their size, with 80% going the right way.", "The lattice constant a, against AlScN and GaScN films: 0.8% off on 13 values (mark 1%); the changes are 31% off; 9 of 9 go the right way. This met our marks.", "The ratio c/a, against AlScN, AlBN, GaScN and ZnMgO films: 0.9% off on 20 values (mark 1.5%); the changes are 33% off; 12 of 12 go the right way. This met our marks.", "The HSE06 gap, against AlScN, AlBN, AlYN and ZnMgO films: 12% off on 13 values (mark 10%); the changes are 39% off; 7 of 8 go the right way. This missed our marks.", "The dopant's share past which rock salt is lower than wurtzite, against where it first appears in films: 33% off on 4 values (mark 25%). This missed our marks. It's 49% against 35 to 40% in AlScN, 37% against 58% in ZnMgO, and 19% against 30% in AlCrN.", "Other dopants weren't checked, nor the effects of vacancies or strain.", "VASP's r²SCAN+rVV10 differs by 1% on 7 energies (of 339 meV per formula unit on average).", "In undoped crystals, on 33 energies (of 350 meV per formula unit on average), the differences from the RPA are 3% for r²SCAN+rVV10, 5% for r²SCAN, 9% for PBEsol, 6% for LDA and 4% for HSE06.", "A doped cell's stress-free phases are searched twice, the second time harder. So a lower form may remain.", "Another quasi-random arrangement of the dopants changed 36 energies between phases by 5% on average, and 27 meV per formula unit at most."], "energy_over_the_wurtzite_phase_meV_per_formula_unit": {"layered hexagonal (held flat)": {"r²SCAN+rVV10": 299.2, "r²SCAN": 307.3, "PBEsol": 263.6, "LDA": 263.0, "HSE06": 299.0, "methods_agree_on_the_sign": "yes"}}, "lowest_of_these": {"r²SCAN+rVV10": "wurtzite", "r²SCAN": "wurtzite", "PBEsol": "wurtzite", "LDA": "wurtzite", "HSE06": "wurtzite"}, "changes": {"from": "AlN with Mg on 16.7% of the cation sites and Si on 16.7% of the cation sites, as a (0001) film at 0% biaxial strain", "the layered hexagonal (held flat) phase's energy over the wurtzite phase's, in meV per formula unit": {"r²SCAN+rVV10": -134.5, "r²SCAN": -131.6, "PBEsol": -131.8, "LDA": -138.0, "HSE06": -133.4, "methods_agree_on_the_sign": "yes"}, "the wurtzite phase's gap, in eV": {"r²SCAN+rVV10": -0.15, "r²SCAN": -0.14, "PBEsol": -0.13, "LDA": -0.13, "HSE06": -0.16, "methods_agree_on_the_sign": "yes"}, "the wurtzite phase's last filled and first empty levels, in eV": {"HSE06": [-0.02, -0.18]}}, "phases": {"wurtzite": {"search": "PET-MAD relaxed 17 starts, of which 17 kept this phase, and r²SCAN+rVV10 refined 1.", "r²SCAN+rVV10": {"a_A": 3.179, "c_A": 4.919, "c_over_a": 1.548, "mean_u": 0.3877, "least_and_most_buckling_of_a_column_A": [0.36, 0.68], "volume_per_cation_site_A3": 21.52, "by_element": {"Al": {"coordination": 3.9, "bond_A": 1.901, "bader_charge_e": 2.5}, "Mg": {"coordination": 3.9, "bond_A": 2.054, "bader_charge_e": 1.7}, "Si": {"coordination": 3.9, "bond_A": 1.781, "bader_charge_e": 3.13}, "N": {"coordination": 3.7, "bond_A": 1.886, "bader_charge_e": -2.47}}, "mean_stress_in_the_plane_GPa": 8.1}, "r²SCAN": {"a_A": 3.183, "c_A": 4.928}, "PBEsol": {"a_A": 3.188, "c_A": 4.925}, "LDA": {"a_A": 3.162, "c_A": 4.885}, "gap_eV": {"r²SCAN+rVV10": 3.34, "r²SCAN": 3.35, "PBEsol": 2.7, "LDA": 2.94, "HSE06": 4.14}}, "layered hexagonal (held flat)": {"r²SCAN+rVV10": {"a_A": 3.179, "c_A": 4.314, "c_over_a": 1.357, "mean_u": 0.5, "least_and_most_buckling_of_a_column_A": [0.0, 0.0], "volume_per_cation_site_A3": 18.88, "by_element": {"Al": {"coordination": 3.9, "bond_A": 1.874, "bader_charge_e": 2.53}, "Mg": {"coordination": 4.4, "bond_A": 2.005, "bader_charge_e": 1.7}, "Si": {"coordination": 3.6, "bond_A": 1.757, "bader_charge_e": 3.17}, "N": {"coordination": 3.8, "bond_A": 1.86, "bader_charge_e": -2.5}}, "mean_stress_in_the_plane_GPa": -18.5}, "r²SCAN": {"a_A": 3.183, "c_A": 4.326}, "PBEsol": {"a_A": 3.188, "c_A": 4.315}, "LDA": {"a_A": 3.162, "c_A": 4.268}, "gap_eV": {"r²SCAN+rVV10": 3.52, "r²SCAN": 3.52, "PBEsol": 2.86, "LDA": 2.94, "HSE06": 4.24}, "last_filled_and_first_empty_levels'_shifts_from_the_wurtzite_phase_eV": {"HSE06": [0.68, 0.78]}}}, "r²SCAN+rVV10_structure_of_the_wurtzite_phase": {"cell_A": [[9.536, 0.0, 0.0], [0.0, 11.011, 0.0], [0.0, 0.0, 9.838]], "fractional_positions": {"Al": "0.9977 0.9946 0.0002; 0.1697 0.2479 0.0023; 0.0036 0.1641 0.2498; 0.9999 0.9975 0.5013; 0.1687 0.2510 0.5031; 0.0010 0.1664 0.7499; 0.1629 0.4162 0.7458; 0.9931 0.6667 0.2484; 0.1686 0.9169 0.2488; 0.0044 0.5007 0.5029; 0.9989 0.6657 0.7485; 0.1644 0.9123 0.7502; 0.3307 0.1636 0.2491; 0.4976 0.4200 0.2496; 0.4981 0.2493 0.5025; 0.3322 0.5030 0.0028; 0.4992 0.7453 0.9967; 0.5037 0.9223 0.2517; 0.5071 0.7549 0.5011; 0.5023 0.9122 0.7548; 0.8364 0.2532 0.9973; 0.6661 0.1687 0.2501; 0.6665 0.0019 0.5019; 0.8349 0.2467 0.5015; 0.6642 0.1710 0.7493; 0.8360 0.4177 0.7466; 0.6672 0.4990 0.9987; 0.8282 0.9196 0.2535; 0.6657 0.5008 0.5023; 0.8335 0.7541 0.5036; 0.6683 0.6656 0.7507; 0.8346 0.9209 0.7527", "Mg": "0.1666 0.4135 0.2455; 0.3360 0.9972 0.9886; 0.3350 0.9979 0.5016; 0.3369 0.1656 0.7474; 0.5020 0.4162 0.7473; 0.3345 0.6718 0.7437; 0.6658 0.0041 0.9946; 0.8268 0.7526 0.9930", "Si": "0.0010 0.4995 0.0008; 0.1703 0.7426 0.0007; 0.1564 0.7501 0.5004; 0.4988 0.2574 0.0045; 0.3355 0.6625 0.2514; 0.3262 0.4957 0.5060; 0.8338 0.4180 0.2507; 0.6691 0.6655 0.2559", "N": "0.9988 0.9957 0.1953; 0.1646 0.2391 0.1905; 0.0008 0.1656 0.4420; 0.1722 0.4239 0.4509; 0.0030 0.0014 0.6920; 0.1542 0.2561 0.6930; 0.0020 0.1657 0.9456; 0.1569 0.4223 0.9520; 0.9787 0.5022 0.1830; 0.1756 0.7390 0.1877; 0.0059 0.6670 0.4408; 0.1535 0.8960 0.4381; 0.9984 0.5020 0.6925; 0.1516 0.7507 0.6751; 0.0198 0.6532 0.9488; 0.1522 0.8906 0.9466; 0.3337 0.9956 0.2055; 0.5021 0.2558 0.1895; 0.3328 0.1795 0.4391; 0.4885 0.4294 0.4435; 0.3311 0.9838 0.7106; 0.5118 0.2474 0.6840; 0.3458 0.1871 0.9574; 0.4983 0.4148 0.9636; 0.3423 0.5147 0.1951; 0.5015 0.7344 0.2036; 0.3197 0.6631 0.4370; 0.5140 0.9102 0.4392; 0.3217 0.4976 0.6791; 0.5152 0.7502 0.6850; 0.3232 0.6676 0.9540; 0.5050 0.8997 0.9433; 0.6685 0.0054 0.2036; 0.8337 0.2653 0.1942; 0.6685 0.1723 0.4402; 0.8374 0.4191 0.4303; 0.6689 0.0036 0.6958; 0.8356 0.2522 0.6942; 0.6586 0.1932 0.9464; 0.8463 0.4249 0.9444; 0.6769 0.5039 0.2017; 0.8199 0.7454 0.2074; 0.6689 0.6636 0.4340; 0.8341 0.9170 0.4469; 0.6822 0.5051 0.6874; 0.8357 0.7499 0.6963; 0.6535 0.6544 0.9413; 0.8423 0.9234 0.9376"}}, "run_times": ["one phase's search with PET-MAD, and its r²SCAN+rVV10 relaxations in our DFT code, 2 runs (96 atoms): 197 to 294 s each on 4 vCPUs (AMD EPYC).", "one phase's r²SCAN+rVV10 relaxations in our DFT code as a clamped film, with starts and steps from PET-MAD (96 atoms): 133 s on 4 vCPUs (AMD EPYC).", "one route's r²SCAN+rVV10 relaxations and elastic bands in our DFT code, with starts and steps from PET-MAD (96 atoms): 586 s on 4 vCPUs (AMD EPYC).", "r²SCAN+rVV10 single points in our DFT code, with a search for lower electronic states and Bader charges (96 atoms): 316 s on 8 vCPUs (AMD EPYC 9755).", "the phases, bands and saddle relaxed again in r²SCAN, in our DFT code, with steps from PET-MAD (96 atoms): 346 s on 8 vCPUs (AMD EPYC 9755).", "r²SCAN single points in our DFT code, with a search for lower electronic states (96 atoms): 67 s on 8 vCPUs (AMD EPYC 9755).", "the phases, bands and saddle relaxed again in PBEsol, in our DFT code, with steps from PET-MAD (96 atoms): 281 s on 8 vCPUs (AMD EPYC 9755).", "PBEsol single points in our DFT code, with a search for lower electronic states (96 atoms): 43 s on 8 vCPUs (AMD EPYC 9755).", "the phases, bands and saddle relaxed again in LDA, in our DFT code, with steps from PET-MAD (96 atoms): 312 s on 8 vCPUs (AMD EPYC 9755).", "LDA single points in our DFT code, with a search for lower electronic states (96 atoms): 57 s on 8 vCPUs (AMD EPYC 9755).", "HSE06 single points in our DFT code, with a search for lower electronic states (96 atoms): 24 s on one H100."]}